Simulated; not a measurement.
{"formula": "LaZn2AlGe", "space_group": "P4/nmm", "property": "surface energy and work function", "of": {"face": "(1 1 2)", "termination": "ZnGe, with La2Zn2Al2 at 0.61 Å beneath it as cut"}, "method": {"name": "r²SCAN on a slab", "program": "dft", "known_error": "In our r²SCAN tests, work functions were 0.2 eV too low on average and up to 0.7 (37 faces of 16 crystals), and five elements' mean surface energies within 21% of measurement; compounds' are untested."}, "notes": ["The surface stress is rough: in our test on one face of a metal, it went from 0.8 to 1.9 N/m with the mesh and the thickness.", "The slab is bare and stoichiometric. A learned potential (PET-OMat) chose its cut and starting positions, from which r²SCAN relaxed it. A reconstruction may have been missed, and no other thickness was tried."], "values": {"surface_energy_J_per_m2": 0.95, "work_function_eV": 3.98, "tensile_surface_stress_averaged_over_directions_N_per_m": 1.8, "outer_atoms_move_out_from_slab_middle_A": {"Ge": -0.01, "Zn": -0.21}}, "structure": {"origin_choice": 2, "cell": {"a": 4.278, "c": 10.698}, "sites": [["La", "2c", 0.25, 0.25, 0.2474], ["Zn", "2a", 0.75, 0.25, 0], ["Zn", "2c", 0.25, 0.25, 0.6331], ["Al", "2b", 0.75, 0.25, 0.5], ["Ge", "2c", 0.25, 0.25, 0.8649]], "relaxed_in": "r²SCAN", "starting_structure": "a guess, made by putting other elements into another crystal's structure, and relaxing or resizing it with learned potentials", "slab": {"atoms": 40, "thickness_A": 10.5, "surface_cell": {"a": 6.05, "b": 12.29, "gamma": 90.0}}}, "ground_state": {"method": "r²SCAN", "program": "dft", "energy_above_hull_meV_per_atom": 0, "magnetic_order": "none"}, "notes_on_the_results": {"notes": ["The cut breaks 10.8 La–Zn (3.28 to 3.40 Å), 5.4 La–Al (3.45 Å), 5.4 La–Ge (3.25 Å), 5.4 Zn–Al (2.57 Å) and 5.4 Zn–Ge (2.58 Å) bonds per nm², besides 2.7 Al–Al (3.02 Å) and 2.7 Zn–Zn (3.02 Å) contacts, for the two new faces together."]}, "run_times": {"this_property": ["The learned potential PET-OMat, first guess at the structure, which DFT may not use (10 atoms): 11 s on 4 vCPUs (Intel Xeon).", "The learned potential PET-OMat, screening and relaxations of candidate slabs, 3 runs (at most 112 atoms): from 27 s (1 face) to 3.8 min (13 faces) on 16 vCPUs (Intel Xeon), summing to 4.7 min.", "r²SCAN relaxation in a fixed cell, 6 runs (cell with vacuum): from 10 s (10 atoms, 81 k-points, 4 steps) to 46 s (20 atoms, 45 k-points, 6 steps) on 16 vCPUs, summing to 2.8 min.", "r²SCAN single point, 10 runs: from 12 s (10 atoms, 1,183 k-points) to 63 s (40 atoms, 45 k-points, cell with vacuum) on 16 vCPUs, summing to 4.5 min.", "r²SCAN single point (10 atoms, 169 k-points, cell with vacuum): 30 s on 4 vCPUs (AMD EPYC).", "Together these used 3.3 vCPU-hours.", "These runs were for 6 cuts of its faces together."]}}